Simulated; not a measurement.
{"series": "decomposition of an adsorbed fragment, as the crystal changes (reaction: SiH₃* → SiH₂* + H*; face: (110); cover of the other sites: none; site: two bonded surface atoms; other atom's group: H)", "what_changes": "the crystal", "about": "These values are gathered from the members' own records, and the series may have further members that aren't given here. A pair of members is compared in the methods that have both. The methods disagree on it if two put it in opposite orders, each by more than any stated margin, and it's otherwise too close to tell if one is within that margin. Signs are counted likewise. A percentage is null where the mean size is within the margin. Agreement between methods doesn't show that they're right.", "quantities": [{"quantity": "the barrier from the lowest earlier minimum on the surface to the saddle, in eV", "methods_and_checks": ["Plane-wave PAW DFT on slabs in VASP 6.6.1, with no zero-point terms. A learned potential proposed the structures, r²SCAN+rVV10 converged them, and any other method is a single point on those. This sort of step missed our check against measurements. Against a barrier that we estimated from the measured lifetime of SiH₃ on Si(001) and an assumed prefactor, with zero-point terms added and the lowest of our mechanisms, r²SCAN+rVV10 was 0.34 eV too low (36% of its size). On the same structures the error was 0.34 eV (37%) in HSE06-D3(BJ), 0.53 eV (56%) in rev-vdW-DF2, 0.40 eV (43%) in RPBE. These checks, and any counts of repeated searches, are from calculations in our DFT code, another code. On our DFT code's structures for 81 cases, VASP's barriers and energies differed from that code's by a mean 0.016 eV in r²SCAN+rVV10 (1.4% of their mean size), by 0.009 eV or less in HSE06-D3(BJ) and RPBE (under 1%), and by 0.031 eV in rev-vdW-DF2 (3%). In the 38 quickest of 64 cases that were repeated whole, r²SCAN+rVV10's values differed by a median 0.013 eV (1%). But three of those searches ended with another path or site, and had values up to fourfold, or 1.5 eV, apart. RPBE has no dispersion term, so can put a state that dispersion binds, as it does a large adsorbed molecule, far too high. The methods' agreement is therefore also counted without it."], "members": [{"member": "AlAs, at two bonded surface atoms (Al–SiH₃ and As–H)", "r²SCAN+rVV10": 0.85, "HSE06-D3(BJ)": 0.86, "rev-vdW-DF2": 0.76, "RPBE": 0.94}, {"member": "GaP, at two bonded surface atoms (Ga–SiH₃ and P–H)", "r²SCAN+rVV10": 0.85, "HSE06-D3(BJ)": 0.87, "rev-vdW-DF2": 0.76, "RPBE": 0.93}], "agreement": {"margin": 0.03, "all methods but RPBE": {"on_each_member's_sign": {"agree": 2, "disagree": 0}, "on_each_pair's_order": {"agree": 0, "disagree": 0, "too_close_to_tell": 1}}, "all methods": {"on_each_member's_sign": {"agree": 2, "disagree": 0}, "on_each_pair's_order": {"agree": 0, "disagree": 0, "too_close_to_tell": 1}}, "HSE06-D3(BJ) against r²SCAN+rVV10": {"on_each_member's_sign": {"agree": 2, "disagree": 0}, "on_each_pair's_order": {"agree": 0, "disagree": 0, "too_close_to_tell": 1}, "mean_difference": 0.015, "mean_absolute_difference_as_percent_of_the_mean_size": 1.8, "mean_absolute_difference_in_changes_between_members_as_percent_of_their_mean_size": null}, "rev-vdW-DF2 against r²SCAN+rVV10": {"on_each_member's_sign": {"agree": 2, "disagree": 0}, "on_each_pair's_order": {"agree": 0, "disagree": 0, "too_close_to_tell": 1}, "mean_difference": -0.09, "mean_absolute_difference_as_percent_of_the_mean_size": 10.6, "mean_absolute_difference_in_changes_between_members_as_percent_of_their_mean_size": null}, "RPBE against r²SCAN+rVV10": {"on_each_member's_sign": {"agree": 2, "disagree": 0}, "on_each_pair's_order": {"agree": 0, "disagree": 0, "too_close_to_tell": 1}, "mean_difference": 0.085, "mean_absolute_difference_as_percent_of_the_mean_size": 10.0, "mean_absolute_difference_in_changes_between_members_as_percent_of_their_mean_size": null}}}, {"quantity": "the largest rise on the whole way from the reactants to the products, any desorption included, in eV", "methods_and_checks": ["Plane-wave PAW DFT on slabs in VASP 6.6.1, with no zero-point terms. A learned potential proposed the structures, r²SCAN+rVV10 converged them, and any other method is a single point on those. This sort of step missed our check against measurements. Against a barrier that we estimated from the measured lifetime of SiH₃ on Si(001) and an assumed prefactor, with zero-point terms added and the lowest of our mechanisms, r²SCAN+rVV10 was 0.34 eV too low (36% of its size). On the same structures the error was 0.34 eV (37%) in HSE06-D3(BJ), 0.53 eV (56%) in rev-vdW-DF2, 0.40 eV (43%) in RPBE. These checks, and any counts of repeated searches, are from calculations in our DFT code, another code. On our DFT code's structures for 81 cases, VASP's barriers and energies differed from that code's by a mean 0.016 eV in r²SCAN+rVV10 (1.4% of their mean size), by 0.009 eV or less in HSE06-D3(BJ) and RPBE (under 1%), and by 0.031 eV in rev-vdW-DF2 (3%). In the 38 quickest of 64 cases that were repeated whole, r²SCAN+rVV10's values differed by a median 0.013 eV (1%). But three of those searches ended with another path or site, and had values up to fourfold, or 1.5 eV, apart. RPBE has no dispersion term, so can put a state that dispersion binds, as it does a large adsorbed molecule, far too high. The methods' agreement is therefore also counted without it."], "members": [{"member": "AlAs, at two bonded surface atoms (Al–SiH₃ and As–H)", "r²SCAN+rVV10": 0.85, "HSE06-D3(BJ)": 0.86, "rev-vdW-DF2": 0.76, "RPBE": 0.94}, {"member": "GaP, at two bonded surface atoms (Ga–SiH₃ and P–H)", "r²SCAN+rVV10": 0.85, "HSE06-D3(BJ)": 0.87, "rev-vdW-DF2": 0.76, "RPBE": 0.93}], "agreement": {"margin": 0.03, "all methods but RPBE": {"on_each_member's_sign": {"agree": 2, "disagree": 0}, "on_each_pair's_order": {"agree": 0, "disagree": 0, "too_close_to_tell": 1}}, "all methods": {"on_each_member's_sign": {"agree": 2, "disagree": 0}, "on_each_pair's_order": {"agree": 0, "disagree": 0, "too_close_to_tell": 1}}, "HSE06-D3(BJ) against r²SCAN+rVV10": {"on_each_member's_sign": {"agree": 2, "disagree": 0}, "on_each_pair's_order": {"agree": 0, "disagree": 0, "too_close_to_tell": 1}, "mean_difference": 0.015, "mean_absolute_difference_as_percent_of_the_mean_size": 1.8, "mean_absolute_difference_in_changes_between_members_as_percent_of_their_mean_size": null}, "rev-vdW-DF2 against r²SCAN+rVV10": {"on_each_member's_sign": {"agree": 2, "disagree": 0}, "on_each_pair's_order": {"agree": 0, "disagree": 0, "too_close_to_tell": 1}, "mean_difference": -0.09, "mean_absolute_difference_as_percent_of_the_mean_size": 10.6, "mean_absolute_difference_in_changes_between_members_as_percent_of_their_mean_size": null}, "RPBE against r²SCAN+rVV10": {"on_each_member's_sign": {"agree": 2, "disagree": 0}, "on_each_pair's_order": {"agree": 0, "disagree": 0, "too_close_to_tell": 1}, "mean_difference": 0.085, "mean_absolute_difference_as_percent_of_the_mean_size": 10.0, "mean_absolute_difference_in_changes_between_members_as_percent_of_their_mean_size": null}}}, {"quantity": "the reaction energy, in eV"}]}